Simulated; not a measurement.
{"series": "A molecule breaks one of a surface atom's bonds (the etchant: H₂O; the proton's relay: NH₃; the surface: α-quartz SiO₂(0001) with 9.7 geminal silanols per nm²; the site: 1; the atom's end groups at first: (OH)₂; the kind of bond: one to the solid; the earlier steps' gas: H₂O)", "what_changes": "the number of earlier steps on that atom", "about": "These values are gathered from the members' own records, and the series may have further members that aren't given here. A pair of members is compared in the methods that have both. The methods disagree on it if two put it in opposite orders, each by more than any stated margin, and it's otherwise too close to tell if one is within that margin. Signs are counted likewise. A percentage is null where the mean size is within the margin. Agreement between methods doesn't show that they're right.", "quantities": [{"quantity": "the barrier from the lowest earlier minimum on the surface to the saddle, in eV", "methods_and_checks": ["Plane-wave PAW DFT on slabs in VASP 6.6.1, with no zero-point terms. A learned potential proposed the structures, r²SCAN+rVV10 converged them, and any other method is a single point on those. Where 17 saddles from the same search were set against experiments, mostly for small molecules on silicon and metals, r²SCAN+rVV10's energy from the gas was off by 0.38 eV on average (70% of their mean size), and too low in 16. Against seven measured activation energies of eliminations from silanes, halodisilanes and germanes in the gas, r²SCAN+rVV10 with zero-point terms was off by 0.18 eV on average (8%), and missed our mark on the changes between like reactions (0.28 eV off, or about 100% of their mean size). On those molecules ωB97M-V (7%) and CCSD(T) (5%) met our marks. The highest step of one atom's removal didn't predict the measured activation energies of eight whole etches of Si and SiO₂, and missed our mark. Three of those, all by halogens or their atoms, had a stage for which no path to a stable product was found, and the other five were off by 0.8 eV on average (about 80%). These checks, and any counts of repeated searches, are from calculations in our DFT code, another code. The quickest 26 of 28 steps that were searched afresh in both codes had the same sort of outcome, though in one a search found only a part of the path. Their r²SCAN+rVV10 barriers and other energies differed by a mean 0.018 eV (under 2%), and by at most 0.05 eV but for two reaction energies (0.13 and 0.28 eV), whose searches probably found different products. The other 2 weren't compared. RPBE has no dispersion term, so can put a state that dispersion binds, as it does a large adsorbed molecule, far too high. The methods' agreement is therefore also counted without it. A value “on a cluster” is a hybrid's on the slab, corrected to the named method on a cluster that is cut from it, and so isn't independent of that hybrid's."], "members": [{"member": "0, (*O)₂Si(OH)₂, bond to *O (a back bond)", "r²SCAN+rVV10": 1.23, "CCSD(T) on a cluster": 1.51, "HSE06-D3(BJ)": 1.48, "rev-vdW-DF2": 1.36, "RPBE": 1.98, "ωB97M-V on a cluster": 1.45}, {"member": "1, (*O)Si(OH)₃, bond to *O (a back bond)", "note": "Its own record lists a doubt.", "r²SCAN+rVV10": 0.91, "CCSD(T) on a cluster": 0.95, "HSE06-D3(BJ)": 0.99, "rev-vdW-DF2": 0.93, "RPBE": 1.04, "ωB97M-V on a cluster": 0.93}], "agreement": {"margin": 0.03, "all methods but CCSD(T) on a cluster and RPBE and ωB97M-V on a cluster": {"on_each_member's_sign": {"agree": 2, "disagree": 0}, "on_each_pair's_order": {"agree": 1, "disagree": 0}}, "all methods": {"on_each_member's_sign": {"agree": 2, "disagree": 0}, "on_each_pair's_order": {"agree": 1, "disagree": 0}}, "HSE06-D3(BJ) against r²SCAN+rVV10": {"on_each_member's_sign": {"agree": 2, "disagree": 0}, "on_each_pair's_order": {"agree": 1, "disagree": 0}, "mean_difference": 0.165, "mean_absolute_difference_as_percent_of_the_mean_size": 15.4, "mean_absolute_difference_in_changes_between_members_as_percent_of_their_mean_size": 53.1}, "rev-vdW-DF2 against r²SCAN+rVV10": {"on_each_member's_sign": {"agree": 2, "disagree": 0}, "on_each_pair's_order": {"agree": 1, "disagree": 0}, "mean_difference": 0.075, "mean_absolute_difference_as_percent_of_the_mean_size": 7.0, "mean_absolute_difference_in_changes_between_members_as_percent_of_their_mean_size": 34.4}, "CCSD(T) on a cluster against r²SCAN+rVV10": {"on_each_member's_sign": {"agree": 2, "disagree": 0}, "on_each_pair's_order": {"agree": 1, "disagree": 0}, "mean_difference": 0.16, "mean_absolute_difference_as_percent_of_the_mean_size": 15.0, "mean_absolute_difference_in_changes_between_members_as_percent_of_their_mean_size": 75.0}, "RPBE against r²SCAN+rVV10": {"on_each_member's_sign": {"agree": 2, "disagree": 0}, "on_each_pair's_order": {"agree": 1, "disagree": 0}, "mean_difference": 0.44, "mean_absolute_difference_as_percent_of_the_mean_size": 41.1, "mean_absolute_difference_in_changes_between_members_as_percent_of_their_mean_size": 193.8}, "ωB97M-V on a cluster against r²SCAN+rVV10": {"on_each_member's_sign": {"agree": 2, "disagree": 0}, "on_each_pair's_order": {"agree": 1, "disagree": 0}, "mean_difference": 0.12, "mean_absolute_difference_as_percent_of_the_mean_size": 11.2, "mean_absolute_difference_in_changes_between_members_as_percent_of_their_mean_size": 62.5}}}, {"quantity": "the largest rise on the whole way from the reactants to the products, any desorption included, in eV", "methods_and_checks": ["Plane-wave PAW DFT on slabs in VASP 6.6.1, with no zero-point terms. A learned potential proposed the structures, r²SCAN+rVV10 converged them, and any other method is a single point on those. Where 17 saddles from the same search were set against experiments, mostly for small molecules on silicon and metals, r²SCAN+rVV10's energy from the gas was off by 0.38 eV on average (70% of their mean size), and too low in 16. Against seven measured activation energies of eliminations from silanes, halodisilanes and germanes in the gas, r²SCAN+rVV10 with zero-point terms was off by 0.18 eV on average (8%), and missed our mark on the changes between like reactions (0.28 eV off, or about 100% of their mean size). On those molecules ωB97M-V (7%) and CCSD(T) (5%) met our marks. The highest step of one atom's removal didn't predict the measured activation energies of eight whole etches of Si and SiO₂, and missed our mark. Three of those, all by halogens or their atoms, had a stage for which no path to a stable product was found, and the other five were off by 0.8 eV on average (about 80%). These checks, and any counts of repeated searches, are from calculations in our DFT code, another code. The quickest 26 of 28 steps that were searched afresh in both codes had the same sort of outcome, though in one a search found only a part of the path. Their r²SCAN+rVV10 barriers and other energies differed by a mean 0.018 eV (under 2%), and by at most 0.05 eV but for two reaction energies (0.13 and 0.28 eV), whose searches probably found different products. The other 2 weren't compared. RPBE has no dispersion term, so can put a state that dispersion binds, as it does a large adsorbed molecule, far too high. The methods' agreement is therefore also counted without it. A value “on a cluster” is a hybrid's on the slab, corrected to the named method on a cluster that is cut from it, and so isn't independent of that hybrid's."], "members": [{"member": "0, (*O)₂Si(OH)₂, bond to *O (a back bond)", "note": "It includes the relay's own desorption. In r²SCAN+rVV10 its surface after the step lies 0.43 eV above the lowest product found, so a better way to the gas may need up to that much less.", "r²SCAN+rVV10": 1.64, "CCSD(T) on a cluster": 1.68, "HSE06-D3(BJ)": 1.71, "rev-vdW-DF2": 1.69, "RPBE": 1.98, "ωB97M-V on a cluster": 1.67}, {"member": "1, (*O)Si(OH)₃, bond to *O (a back bond)", "note": "Its own record lists a doubt. It includes the relay's own desorption.", "r²SCAN+rVV10": 2.21, "CCSD(T) on a cluster": 1.97, "HSE06-D3(BJ)": 2.12, "rev-vdW-DF2": 2.05, "RPBE": 1.04, "ωB97M-V on a cluster": 1.99}], "agreement": {"margin": 0.03, "all methods but CCSD(T) on a cluster and RPBE and ωB97M-V on a cluster": {"on_each_member's_sign": {"agree": 2, "disagree": 0}, "on_each_pair's_order": {"agree": 1, "disagree": 0}}, "all methods": {"on_each_member's_sign": {"agree": 2, "disagree": 0}, "on_each_pair's_order": {"agree": 0, "disagree": 1}}, "HSE06-D3(BJ) against r²SCAN+rVV10": {"on_each_member's_sign": {"agree": 2, "disagree": 0}, "on_each_pair's_order": {"agree": 1, "disagree": 0}, "mean_difference": -0.01, "mean_absolute_difference_as_percent_of_the_mean_size": 4.2, "mean_absolute_difference_in_changes_between_members_as_percent_of_their_mean_size": 28.1}, "rev-vdW-DF2 against r²SCAN+rVV10": {"on_each_member's_sign": {"agree": 2, "disagree": 0}, "on_each_pair's_order": {"agree": 1, "disagree": 0}, "mean_difference": -0.055, "mean_absolute_difference_as_percent_of_the_mean_size": 5.5, "mean_absolute_difference_in_changes_between_members_as_percent_of_their_mean_size": 36.8}, "CCSD(T) on a cluster against r²SCAN+rVV10": {"on_each_member's_sign": {"agree": 2, "disagree": 0}, "on_each_pair's_order": {"agree": 1, "disagree": 0}, "mean_difference": -0.1, "mean_absolute_difference_as_percent_of_the_mean_size": 7.3, "mean_absolute_difference_in_changes_between_members_as_percent_of_their_mean_size": 49.1}, "RPBE against r²SCAN+rVV10": {"on_each_member's_sign": {"agree": 2, "disagree": 0}, "on_each_pair's_order": {"agree": 0, "disagree": 1}, "mean_difference": -0.415, "mean_absolute_difference_as_percent_of_the_mean_size": 39.2, "mean_absolute_difference_in_changes_between_members_as_percent_of_their_mean_size": 264.9}, "ωB97M-V on a cluster against r²SCAN+rVV10": {"on_each_member's_sign": {"agree": 2, "disagree": 0}, "on_each_pair's_order": {"agree": 1, "disagree": 0}, "mean_difference": -0.095, "mean_absolute_difference_as_percent_of_the_mean_size": 6.5, "mean_absolute_difference_in_changes_between_members_as_percent_of_their_mean_size": 43.9}}}, {"quantity": "the saddle's energy from the gas, in eV", "methods_and_checks": ["Plane-wave PAW DFT on slabs in VASP 6.6.1, with no zero-point terms. A learned potential proposed the structures, r²SCAN+rVV10 converged them, and any other method is a single point on those. Where 17 saddles from the same search were set against experiments, mostly for small molecules on silicon and metals, r²SCAN+rVV10's energy from the gas was off by 0.38 eV on average (70% of their mean size), and too low in 16. Against seven measured activation energies of eliminations from silanes, halodisilanes and germanes in the gas, r²SCAN+rVV10 with zero-point terms was off by 0.18 eV on average (8%), and missed our mark on the changes between like reactions (0.28 eV off, or about 100% of their mean size). On those molecules ωB97M-V (7%) and CCSD(T) (5%) met our marks. The highest step of one atom's removal didn't predict the measured activation energies of eight whole etches of Si and SiO₂, and missed our mark. Three of those, all by halogens or their atoms, had a stage for which no path to a stable product was found, and the other five were off by 0.8 eV on average (about 80%). These checks, and any counts of repeated searches, are from calculations in our DFT code, another code. The quickest 26 of 28 steps that were searched afresh in both codes had the same sort of outcome, though in one a search found only a part of the path. Their r²SCAN+rVV10 barriers and other energies differed by a mean 0.018 eV (under 2%), and by at most 0.05 eV but for two reaction energies (0.13 and 0.28 eV), whose searches probably found different products. The other 2 weren't compared. RPBE has no dispersion term, so can put a state that dispersion binds, as it does a large adsorbed molecule, far too high. The methods' agreement is therefore also counted without it. A value “on a cluster” is a hybrid's on the slab, corrected to the named method on a cluster that is cut from it, and so isn't independent of that hybrid's."], "members": [{"member": "0, (*O)₂Si(OH)₂, bond to *O (a back bond)", "r²SCAN+rVV10": 0.06, "CCSD(T) on a cluster": 0.47, "HSE06-D3(BJ)": 0.36, "rev-vdW-DF2": 0.25, "RPBE": 1.46, "ωB97M-V on a cluster": 0.39}, {"member": "1, (*O)Si(OH)₃, bond to *O (a back bond)", "note": "Its own record lists a doubt.", "r²SCAN+rVV10": -0.4, "CCSD(T) on a cluster": -0.15, "HSE06-D3(BJ)": -0.28, "rev-vdW-DF2": -0.35, "RPBE": 0.43, "ωB97M-V on a cluster": -0.2}], "agreement": {"margin": 0.03, "all methods but CCSD(T) on a cluster and RPBE and ωB97M-V on a cluster": {"on_each_member's_sign": {"agree": 2, "disagree": 0}, "on_each_pair's_order": {"agree": 1, "disagree": 0}}, "all methods": {"on_each_member's_sign": {"agree": 1, "disagree": 1}, "on_each_pair's_order": {"agree": 1, "disagree": 0}}, "HSE06-D3(BJ) against r²SCAN+rVV10": {"on_each_member's_sign": {"agree": 2, "disagree": 0}, "on_each_pair's_order": {"agree": 1, "disagree": 0}, "mean_difference": 0.21, "mean_absolute_difference_as_percent_of_the_mean_size": 91.3, "mean_absolute_difference_in_changes_between_members_as_percent_of_their_mean_size": 39.1}, "rev-vdW-DF2 against r²SCAN+rVV10": {"on_each_member's_sign": {"agree": 2, "disagree": 0}, "on_each_pair's_order": {"agree": 1, "disagree": 0}, "mean_difference": 0.12, "mean_absolute_difference_as_percent_of_the_mean_size": 52.2, "mean_absolute_difference_in_changes_between_members_as_percent_of_their_mean_size": 30.4}, "CCSD(T) on a cluster against r²SCAN+rVV10": {"on_each_member's_sign": {"agree": 2, "disagree": 0}, "on_each_pair's_order": {"agree": 1, "disagree": 0}, "mean_difference": 0.33, "mean_absolute_difference_as_percent_of_the_mean_size": 143.5, "mean_absolute_difference_in_changes_between_members_as_percent_of_their_mean_size": 34.8}, "RPBE against r²SCAN+rVV10": {"on_each_member's_sign": {"agree": 1, "disagree": 1}, "on_each_pair's_order": {"agree": 1, "disagree": 0}, "mean_difference": 1.11, "mean_absolute_difference_as_percent_of_the_mean_size": 484.8, "mean_absolute_difference_in_changes_between_members_as_percent_of_their_mean_size": 123.9}, "ωB97M-V on a cluster against r²SCAN+rVV10": {"on_each_member's_sign": {"agree": 2, "disagree": 0}, "on_each_pair's_order": {"agree": 1, "disagree": 0}, "mean_difference": 0.265, "mean_absolute_difference_as_percent_of_the_mean_size": 115.2, "mean_absolute_difference_in_changes_between_members_as_percent_of_their_mean_size": 28.3}}}, {"quantity": "the adsorption energy, in eV", "methods_and_checks": ["Plane-wave PAW DFT on slabs in VASP 6.6.1, with no zero-point terms. A learned potential proposed the structures, r²SCAN+rVV10 converged them, and any other method is a single point on those. Where 17 saddles from the same search were set against experiments, mostly for small molecules on silicon and metals, r²SCAN+rVV10's energy from the gas was off by 0.38 eV on average (70% of their mean size), and too low in 16. Against seven measured activation energies of eliminations from silanes, halodisilanes and germanes in the gas, r²SCAN+rVV10 with zero-point terms was off by 0.18 eV on average (8%), and missed our mark on the changes between like reactions (0.28 eV off, or about 100% of their mean size). On those molecules ωB97M-V (7%) and CCSD(T) (5%) met our marks. The highest step of one atom's removal didn't predict the measured activation energies of eight whole etches of Si and SiO₂, and missed our mark. Three of those, all by halogens or their atoms, had a stage for which no path to a stable product was found, and the other five were off by 0.8 eV on average (about 80%). These checks, and any counts of repeated searches, are from calculations in our DFT code, another code. The quickest 26 of 28 steps that were searched afresh in both codes had the same sort of outcome, though in one a search found only a part of the path. Their r²SCAN+rVV10 barriers and other energies differed by a mean 0.018 eV (under 2%), and by at most 0.05 eV but for two reaction energies (0.13 and 0.28 eV), whose searches probably found different products. The other 2 weren't compared. RPBE has no dispersion term, so can put a state that dispersion binds, as it does a large adsorbed molecule, far too high. The methods' agreement is therefore also counted without it. A value “on a cluster” is a hybrid's on the slab, corrected to the named method on a cluster that is cut from it, and so isn't independent of that hybrid's."], "members": [{"member": "0, (*O)₂Si(OH)₂, bond to *O (a back bond)", "r²SCAN+rVV10": -1.17, "CCSD(T) on a cluster": -1.04, "HSE06-D3(BJ)": -1.11, "rev-vdW-DF2": -1.11, "RPBE": -0.52, "ωB97M-V on a cluster": -1.06}, {"member": "1, (*O)Si(OH)₃, bond to *O (a back bond)", "note": "Its own record lists a doubt.", "r²SCAN+rVV10": -1.31, "CCSD(T) on a cluster": -1.1, "HSE06-D3(BJ)": -1.27, "rev-vdW-DF2": -1.27, "RPBE": -0.61, "ωB97M-V on a cluster": -1.13}], "agreement": {"margin": 0.03, "all methods but CCSD(T) on a cluster and RPBE and ωB97M-V on a cluster": {"on_each_member's_sign": {"agree": 2, "disagree": 0}, "on_each_pair's_order": {"agree": 1, "disagree": 0}}, "all methods": {"on_each_member's_sign": {"agree": 2, "disagree": 0}, "on_each_pair's_order": {"agree": 1, "disagree": 0}}, "HSE06-D3(BJ) against r²SCAN+rVV10": {"on_each_member's_sign": {"agree": 2, "disagree": 0}, "on_each_pair's_order": {"agree": 1, "disagree": 0}, "mean_difference": 0.05, "mean_absolute_difference_as_percent_of_the_mean_size": 4.0, "mean_absolute_difference_in_changes_between_members_as_percent_of_their_mean_size": 14.3}, "rev-vdW-DF2 against r²SCAN+rVV10": {"on_each_member's_sign": {"agree": 2, "disagree": 0}, "on_each_pair's_order": {"agree": 1, "disagree": 0}, "mean_difference": 0.05, "mean_absolute_difference_as_percent_of_the_mean_size": 4.0, "mean_absolute_difference_in_changes_between_members_as_percent_of_their_mean_size": 14.3}, "CCSD(T) on a cluster against r²SCAN+rVV10": {"on_each_member's_sign": {"agree": 2, "disagree": 0}, "on_each_pair's_order": {"agree": 1, "disagree": 0}, "mean_difference": 0.17, "mean_absolute_difference_as_percent_of_the_mean_size": 13.7, "mean_absolute_difference_in_changes_between_members_as_percent_of_their_mean_size": 57.1}, "RPBE against r²SCAN+rVV10": {"on_each_member's_sign": {"agree": 2, "disagree": 0}, "on_each_pair's_order": {"agree": 1, "disagree": 0}, "mean_difference": 0.675, "mean_absolute_difference_as_percent_of_the_mean_size": 54.4, "mean_absolute_difference_in_changes_between_members_as_percent_of_their_mean_size": 35.7}, "ωB97M-V on a cluster against r²SCAN+rVV10": {"on_each_member's_sign": {"agree": 2, "disagree": 0}, "on_each_pair's_order": {"agree": 1, "disagree": 0}, "mean_difference": 0.145, "mean_absolute_difference_as_percent_of_the_mean_size": 11.7, "mean_absolute_difference_in_changes_between_members_as_percent_of_their_mean_size": 50.0}}}, {"quantity": "the reaction energy, in eV", "methods_and_checks": ["Plane-wave PAW DFT on slabs in VASP 6.6.1, with no zero-point terms. A learned potential proposed the structures, r²SCAN+rVV10 converged them, and any other method is a single point on those. Where 17 saddles from the same search were set against experiments, mostly for small molecules on silicon and metals, r²SCAN+rVV10's energy from the gas was off by 0.38 eV on average (70% of their mean size), and too low in 16. Against seven measured activation energies of eliminations from silanes, halodisilanes and germanes in the gas, r²SCAN+rVV10 with zero-point terms was off by 0.18 eV on average (8%), and missed our mark on the changes between like reactions (0.28 eV off, or about 100% of their mean size). On those molecules ωB97M-V (7%) and CCSD(T) (5%) met our marks. The highest step of one atom's removal didn't predict the measured activation energies of eight whole etches of Si and SiO₂, and missed our mark. Three of those, all by halogens or their atoms, had a stage for which no path to a stable product was found, and the other five were off by 0.8 eV on average (about 80%). These checks, and any counts of repeated searches, are from calculations in our DFT code, another code. The quickest 26 of 28 steps that were searched afresh in both codes had the same sort of outcome, though in one a search found only a part of the path. Their r²SCAN+rVV10 barriers and other energies differed by a mean 0.018 eV (under 2%), and by at most 0.05 eV but for two reaction energies (0.13 and 0.28 eV), whose searches probably found different products. The other 2 weren't compared. RPBE has no dispersion term, so can put a state that dispersion binds, as it does a large adsorbed molecule, far too high. The methods' agreement is therefore also counted without it. A value “on a cluster” is a hybrid's on the slab, corrected to the named method on a cluster that is cut from it, and so isn't independent of that hybrid's."], "members": [{"member": "0, (*O)₂Si(OH)₂, bond to *O (a back bond)", "note": "It's to the lowest product found, which is at another bond or site than the path. The path's own is +0.47 eV in r²SCAN+rVV10.", "r²SCAN+rVV10": 0.04, "HSE06-D3(BJ)": 0.2, "rev-vdW-DF2": 0.16, "RPBE": 0.52}, {"member": "1, (*O)Si(OH)₃, bond to *O (a back bond)", "note": "Its own record lists a doubt.", "r²SCAN+rVV10": 0.9, "CCSD(T) on a cluster": 0.86, "HSE06-D3(BJ)": 0.85, "rev-vdW-DF2": 0.77, "RPBE": -0.14, "ωB97M-V on a cluster": 0.86}], "agreement": {"margin": 0.03, "all methods but RPBE and CCSD(T) on a cluster and ωB97M-V on a cluster": {"on_each_member's_sign": {"agree": 2, "disagree": 0}, "on_each_pair's_order": {"agree": 1, "disagree": 0}}, "all methods": {"on_each_member's_sign": {"agree": 1, "disagree": 1}, "on_each_pair's_order": {"agree": 0, "disagree": 1}}, "HSE06-D3(BJ) against r²SCAN+rVV10": {"on_each_member's_sign": {"agree": 2, "disagree": 0}, "on_each_pair's_order": {"agree": 1, "disagree": 0}, "mean_difference": 0.055, "mean_absolute_difference_as_percent_of_the_mean_size": 22.3, "mean_absolute_difference_in_changes_between_members_as_percent_of_their_mean_size": 24.4}, "rev-vdW-DF2 against r²SCAN+rVV10": {"on_each_member's_sign": {"agree": 2, "disagree": 0}, "on_each_pair's_order": {"agree": 1, "disagree": 0}, "mean_difference": -0.005, "mean_absolute_difference_as_percent_of_the_mean_size": 26.6, "mean_absolute_difference_in_changes_between_members_as_percent_of_their_mean_size": 29.1}, "RPBE against r²SCAN+rVV10": {"on_each_member's_sign": {"agree": 1, "disagree": 1}, "on_each_pair's_order": {"agree": 0, "disagree": 1}, "mean_difference": -0.28, "mean_absolute_difference_as_percent_of_the_mean_size": 161.7, "mean_absolute_difference_in_changes_between_members_as_percent_of_their_mean_size": 176.7}}}]}